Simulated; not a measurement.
{"formula": "RbK2ZnF6", "space_group": "P2_1/c", "property": "magnetic ground state among collinear orders", "method": {"name": "r²SCAN", "program": "dft", "known_error": "On oxides and halides that come out as metals without a U in our tests, it told rightly whether a magnet has a net moment or is an antiferromagnet in 25 of 44, and gave moments to 32 of 38 that have no magnetic order. Its competing phases and elements may have used any of our builds. Put on one zero, their energies agreed within 0.13 meV per atom in nine of ten, but about one magnetic run in fifty ended in another state."}, "notes": ["The moments are spins alone, and a site's is that within a sphere whose radius is about 0.4 of its atom's shortest bond.", "A label such as F1 counts that element's sites, in the structure's order.", "Without a U, r²SCAN can turn an insulating oxide or halide with moments into a metal.", "r²SCAN can give a metal moments that are too large, or that the real one lacks, and can choose the wrong order."], "caution": "Some of these results are doubtful; see the notes after them.", "values": {"magnetic_order": "ferromagnetic", "kind_of_order_is_decided_in_this_method": false, "net_moment_μB_per_formula_unit": 1.0, "magnetisation_T": 0.068, "site_moments_μB": {"Zn": 0.29, "F1": 0.12, "F2": 0.06, "F3": 0.16}, "spin_polarisation_at_fermi_level_percent": -100, "whole_band_gap_of_the_insulating_spin_eV": 6.75, "list_of_orders": [{"order": "parallel spins", "energy_meV_per_magnetic_atom": 0}, {"order": "spins opposed in none of the Zn–Zn pairs at 6.12 Å, all at 6.14 Å and none at 6.52 Å", "energy_meV_per_magnetic_atom": 0.7}, {"order": "spins opposed in all of the Zn–Zn pairs at 6.12 Å, half at 6.14 Å and all at 6.52 Å", "energy_meV_per_magnetic_atom": 0.8}, {"order": "spins opposed in none of the Zn–Zn pairs at 6.12 Å, half at 6.14 Å and none at 6.52 Å", "energy_meV_per_magnetic_atom": 1.8}]}, "structure": {"cell": {"a": 6.122, "b": 6.518, "c": 10.412, "beta": 124.34}, "sites": [["Rb", "2a", 0, 0, 0], ["K", "4e", 0.2192, 0.053, 0.7419], ["Zn", "2d", 0.5, 0, 0.5], ["F", "4e", 0.2077, 0.165, 0.4635], ["F", "4e", 0.2574, 0.7461, 0.9157], ["F", "4e", 0.4116, 0.0663, 0.2998]], "relaxed_in": "r²SCAN", "starting_structure": "a calculated one from the Alexandria database"}, "ground_state": {"method": "r²SCAN", "program": "dft", "energy_above_hull_meV_per_atom": 28}, "notes_on_the_results": {"notes": ["By their coarse meshes of k-points, the list's energies can be several meV off.", "The polarisation is averaged over about 0.1 eV, and is negative since it favours the minority spin.", "The magnetic order is undecided, since the lowest states are too close to rank with confidence. One of them has opposed spins and no net moment, and the values are for another.", "This is the lowest state found from nine collinear starts. The list's distances and energies, per Zn, are from rougher runs with fewer k-points, on the structure relaxed from parallel spins. With the full k-points, and relaxed only where that promised a gain, the best other state lies 0.7 meV per Zn higher. The list leaves out further states, from +10.1 up.", "It is a half-metal, with its gap in the majority spin."]}}